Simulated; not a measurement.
{"formula": "Cu2HgGeS4", "space_group": "I-42m", "property": "surface energy and band edges", "of": {"face": "(1 0 1)", "termination": "half a plane of Hg, with S at 0.68 Å beneath it as cut"}, "method": {"name": "r²SCAN on a slab, with HSE06 for the band edges that are marked so", "program": "dft", "known_error": "In our tests on ten faces, ionisation energies were on average 0.4 eV off in HSE06 and 0.8 in r²SCAN, and up to 1.1 and 1.7 too low (MgO), and seven faces' affinities 0.3 and 0.4 eV off on average, and up to 0.9 and 1.2; the surface energy is untested."}, "notes": ["The cut leaves half of one plane on each side, and a face that ends in a whole plane can have very different values.", "The cut breaks 6.1 Cu–S (2.30 Å) and 6.1 Hg–S (2.57 Å) bonds per nm², for the two new faces together.", "The slab is bare and stoichiometric. A learned potential (PET-OMat) chose its cut and starting positions, from which r²SCAN relaxed it, with its middle held. A reconstruction may have been missed.", "The remaining notes are on the crystal's structure and ground state.", "The ground state's two gaps alone don't show whether spin–orbit coupling has inverted the bands.", "r²SCAN puts Cu's and Ag's filled d levels too high, so such a compound's gap is typically 0.6 to 1.1 eV too narrow, and can close."], "caution": "Some of these results are doubtful; see the notes after them.", "structure": {"cell": {"a": 5.507, "c": 10.494}, "sites": [["Cu", "4d", 0, 0.5, 0.25], ["Hg", "2a", 0, 0, 0], ["Ge", "2b", 0, 0, 0.5], ["S", "8i", 0.2251, 0.2251, 0.365]], "relaxed_in": "r²SCAN", "starting_structure": "a measured one from the Crystallography Open Database", "slab": {"atoms": 80, "thickness_A": 24.4, "surface_cell": {"a": 5.51, "b": 11.85, "gamma": 90.0}}}, "values": {"surface_energy_J_per_m2": 0.49, "ionisation_energy_eV": 4.99, "electron_affinity_eV": 4.68, "ionisation_energy_hse06_eV": 5.53, "electron_affinity_hse06_eV": 4.44, "gap_at_face_eV": 0.31, "tensile_surface_stress_averaged_over_directions_N_per_m": -0.3, "outer_atoms_move_out_from_slab_middle_A": {"Hg": -0.94}}, "ground_state": {"method": "r²SCAN", "program": "dft", "energy_above_hull_meV_per_atom": 0, "magnetic_order": "none"}, "notes_on_the_results": {"notes": ["Relaxing moves Hg atoms by up to 1.0 Å, so the values are of a face that has rearranged, and may no longer end as it was cut.", "The values leave out spin–orbit coupling, which takes the crystal's gap from 0.31 to 0.28 eV, and can move both band edges. If it inverts the bands, the real face may have states that cross the gap.", "Another cut of this face gives 0.45 J/m², as the mean of its two sides.", "Another cut of this face, which the learned potential puts about as low or lower, wasn't calculated to the end or failed a check."]}, "run_times": {"this_property": ["The learned potential PET-OMat, first guess at the structure, which DFT may not use (8 atoms): 12 s on 4 vCPUs (Intel Xeon).", "The learned potential PET-OMat, screening and relaxations of candidate slabs, 3 runs (at most 128 atoms): from 45 s (1 face) to 4.5 min (12 faces) on 16 vCPUs (Intel Xeon), summing to 6.2 min.", "r²SCAN relaxation in a fixed cell, 8 runs (cell with vacuum): from 59 s (24 atoms, 16 k-points, 4 steps) to 29 min (80 atoms, 12 k-points, 4 steps) on 16 vCPUs, summing to 71 min.", "r²SCAN single point, 10 runs: from 16 s (8 atoms, 252 k-points) to 3.0 min (24 atoms, 36 k-points, cell with vacuum) on 4 vCPUs, summing to 12 min.", "r²SCAN single point, 15 runs: from 26 s (24 atoms, 25 k-points, cell with vacuum) to 9.7 min (80 atoms, 15 k-points, cell with vacuum) on 16 vCPUs, summing to 53 min.", "r²SCAN single point (80 atoms, 54 k-points, cell with vacuum): 9.7 min on 32 vCPUs (AMD EPYC).", "r²SCAN single point with band energies, 4 runs (cell with vacuum): from 3.1 min (32 atoms, 36 k-points, bands at 28 k-points) to 25 min (80 atoms, 18 k-points, bands at 18 k-points) on 16 vCPUs (AMD EPYC), summing to 41 min.", "r²SCAN single point with band energies, 2 runs (8 atoms, bands at 1 k-point): 7 s (5×5×5 k-mesh) and 7 s (147 k-points) on 4 vCPUs (AMD EPYC).", "HSE06 single point with band energies (8 atoms, 5×5×5 k-mesh, bands at 2 k-points): 42 s on 16 vCPUs (Intel Xeon).", "HSE06 single point, 4 runs (cell with vacuum): from 5.2 min (24 atoms, 9 k-points) to 2.0 h (48 atoms, 6 k-points) on 16 vCPUs (AMD EPYC), summing to 3.0 h.", "Together these used 101 vCPU-hours.", "These runs were for 6 cuts of its faces together."]}}